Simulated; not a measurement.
{"formula": "CeO", "space_group": "Fm-3m", "property": "optical response and colour of a metal", "method": {"name": "r²SCAN+U (U = 1 eV on Ce)", "program": "dft", "known_error": "In our tests on 21 metals, its reflectance near 633 nm missed the measured one by 4 percentage points in the median, but by 19 to 28 in copper, TiN and AuAl₂, and in an earlier test by 38 in VN."}, "notes": ["The spectrum is that of independent particles, without local fields or spin–orbit coupling. The free electrons' damping isn't calculated, but taken as 0.1 eV. The transitions between bands are smeared by 0.1 eV, and their lifetimes, which would smooth peaks and dips, are left out.", "A reflectance is a flat surface's at normal incidence, and the colour is that of its mirror reflection in daylight. They and ε are means over polarisations. The film is free-standing and has that mean ε, and the sunlight is AM1.5G. The sphere is far smaller than the wavelength, and a value for a range is a mean over photon energy. The dip is the lowest clear local minimum from 390 to 750 nm, and its place is only rough.", "The lowest plasmon is taken as the first energy at which ε₁ rises through zero with an ε₂ under 2, or under 5 if that zero is sharp. The strongest peak of energy loss can lie far higher.", "The remaining notes are on the crystal's structure and ground state.", "r²SCAN+U can choose the wrong magnetic order, or give one to a crystal that really has none."], "caution": "The crystal's structure or ground state is in some doubt; see the notes after the results.", "structure": {"cell": {"a": 5.064}, "sites": [["Ce", "4a", 0, 0, 0], ["O", "4b", 0.5, 0.5, 0.5]], "relaxed_in": "r²SCAN+U (U = 1 eV on Ce)", "starting_structure": "a calculated one from the Materials Project"}, "values": {"unscreened_plasma_energy_of_free_electrons_eV": 5.33, "polarisation_of_plasmon_and_onset": "in the direction in which the crystal conducts best", "lowest_plasmon_eV": 4.19, "interband_onset_eV": null, "width_of_clear_window_above_plasmon_eV": 0.0, "reflectance_percent": {"450 nm": 55, "550 nm": 45, "633 nm": 58, "650 nm": 61}, "permittivity_at_633_nm": {"ε1": -5.2, "ε2": 6.1}, "dip_in_reflectance": {"wavelength_nm": 560, "reflectance_percent": 45}, "interband_ε2": {"0.5 eV": 44, "0.75 eV": 21, "1 eV": 9.2, "1.25 eV": 14, "1.5 eV": 11, "2 eV": 5.7, "3 eV": 3.3, "5 eV": 0.56}, "plasmonic_quality_−ε1/ε2_at_633_nm": 0.85, "colour_CIELAB": {"L*": 75, "a*": 7, "b*": -6, "C*": 9}, "sunlight_absorbed_by_an_opaque_piece_percent": 35, "daylight_through_a_10_nm_film_percent": 48, "width_of_hyperbolic_range_eV": null, "absorption_of_a_small_sphere_in_water_um2_per_um3": {"400 to 700 nm": 46, "700 to 1350 nm": 7.5}, "mean_interband_ε2_from_800_to_2500_nm": 18}, "ground_state": {"method": "r²SCAN+U", "program": "dft", "energy_above_hull_meV_per_atom": 0, "magnetic_order": "antiferromagnetic"}, "notes_on_the_results": {"notes": ["The free electrons' plasma energy is 5.33 eV (5.5 along a, 5.5 along b and 4.9 along c). The plasmon is given for light polarised in the direction in which the crystal conducts best. With the transitions between bands, the lowest plasmon lies at 4.19 eV, where that polarisation's ε₁ rises through zero and ε₂, with the free electrons' part, is 1.6.", "Up to 8 eV, the mean ε₂ of the transitions between bands has local peaks of 14 at 1.3 eV, 8.4 at 2.4 eV and 5.0 at 7.0 eV. For light polarised in the direction in which the crystal conducts best, the ε₂ of the transitions between bands is already over 1 at 0.3 eV, the lowest energy that is looked at, so no onset is given. But it falls under 1 higher up. Counting only energies below 5 eV, it stays there longest from 4.54 eV, and that stretch ends at 5.88 eV. It is over 1 at the plasmon, so no clear window, in which it would stay under 1, opens there.", "At 633 nm, depending on the polarisation, the reflectance runs from 57 to 61%, a contrast of 4 points.", "Between 0.5 and 5 eV, a small sphere of it in water absorbs with its most prominent peak at 3.08 eV, where its cross-section for each volume is 97 μm² per μm³ and ε is −2.6 + 3.1i. The sphere's plasmon needs ε₁ near −3.5 and a small ε₂.", "These are the figures of the magnetic order that is given, and can change much with that order. The plasma energy and colour can be far off if the moments are false. Correlation, which makes the electrons of a narrow f band heavier, is left out, so the real plasma energies are probably lower. Its magnetic order, with its orbitals, has less symmetry than the structure, and so adds to any difference between polarisations. Domains, or warmth, would average that part out. r²SCAN+U misplaces the f levels of Ce, so the transitions from or to them are unreliable.", "The order of its spins splits polarisations that the structure makes alike, so its contrast between polarisations and any hyperbolic range may owe something to that order, and aren't given as values.", "The remaining notes are on the crystal's structure and ground state.", "The lowest calculated mixture of competing phases rests on the fitted energy of Ce, with which that metal's compounds are usually off by 0.1 eV for each of its atoms, and seldom by over 0.3. Alloys and other metal-rich compounds of Ce are left out in r²SCAN+U, and one of them might lower the mixture.", "The crystal comes out as a metal with its U, which suits insulators: a U favours moments, and an order of charges or orbitals that would open a gap can be missed."]}, "run_times": {"this_property": ["r²SCAN+U single point with independent-particle optics (8 atoms, 2,048 k-points, 88 empty bands, spin-polarised): 27 min on 16 vCPUs (AMD EPYC)."]}}